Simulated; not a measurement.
{"subject": "Diffusion of one Cu adatom on Ru(0001) with Al in a quarter of its top layer", "series": ["Adatoms on Ru(0001) with Al in a quarter of its top layer, in which the adatom changes", "Cu adatoms on Ru(0001), with a solute in a quarter of its top layer, in which the solute changes"], "substrate": "The cell has Al₄Ru₆₀ and one adatom, in 10.76 × 10.76 Å at 60°, and is 21.9 Å high. It was cut from the hcp crystal (a = 2.691 Å in PBEsol, and r²SCAN+rVV10's c/a of 1.577), with close-packed rows along x, and its lowest 32 atoms are held. The added element's arrangement is a chosen model, p(2×2), and wasn't compared with others, such as mixed, clustered or misfitted ones. The clean slab was relaxed in each semilocal method, also from one random shake, which found nothing lower by over 0.02 eV. No other reconstruction was tried, whatever the real face does.", "method": {"PBEsol": "Plane-wave PAW in the DFT code, with a cutoff of 420 eV (the middle of a smooth one), 3 × 3 k-points centred on Γ, Gaussian smearing of 0.15 eV extrapolated to zero, and a dipole correction. Sites and saddles were run without spin, unless a test of each found a lower magnetic state. Each site and saddle is converged to 0.03 eV/Å on DFT's own forces, and each saddle's DFT curvature along its path is negative or nearly zero, unless a doubt says otherwise. Forces had an SCF tolerance of 1e-6 eV an atom, which is looser than the default. Each energy had the default, and the program's search for lower electronic states. In a magnetic slab that search keeps the order of the slab's moments.", "r²SCAN+rVV10": "Converged in the same way at its own lattice constant (+0.2%), with a cutoff of 450 eV. Its points began at PBEsol's, and it had no search of its own for other sites or paths.", "RPBE": "Converged in the same way at its own lattice constant (+1.6%), with a cutoff of 420 eV. Its points began at PBEsol's, and it had no search of its own for other sites or paths.", "search": "The learned potential PET-MAD-S v1.6.0 and then PET-OMAD-S v1.0.0, corrected to this case's 13 PBEsol points, proposed the structures. From 9 unlike places it found 2 sites and traced 1 path between sites, and 5 exchanges with one surface atom, of which DFT followed the lowest if it came within about 0.6 eV of the hops. Every energy here is DFT's, but which sites a saddle joins, and the stability of each point in other directions, rest on that corrected potential. An exchange that DFT didn't follow can still end far below the adatom's lowest site.", "left_out": "The energies have no zero-point or thermal part, and no spin–orbit coupling. The cell is neutral, and the surface has no defects but those named."}, "known_errors": ["No measurement on a strained, capped, alloyed or partly covered metal was compared. Against 87 measured barriers on flat faces, mostly of metals, r²SCAN+rVV10's median error is 26% (0.08 eV), more often too high than too low, which misses our mark of 20%. Between cases that share an adatom or a substrate and differ by over 0.1 eV, it has the right order in 169 of 186 pairs, with a mean error of 47% of the mean difference. The measurements have errors too, and those of different laboratories sometimes differ severalfold. On the 67 that all three have, the median errors are 25% in r²SCAN+rVV10, 26% in PBEsol and 19% in RPBE.", "Against 26 measured adsorption energies of metal atoms, nearly all on metals, r²SCAN+rVV10's median error is 26% (0.53 eV; always guessing the measured median gives 15%), and it binds too strongly in 21. That misses our mark of 10%.", "A harder search from other starts, begun on another potential, was made for 24 random cases of this sort. It changed none of 31 barriers by over 0.03 eV, and 2 more had a value in only one of the searches. Rearranged structures are only met by chance, and it met one over 0.1 eV below the usual search's lowest in 1 of those cases. In one its lowest site was 1.6 eV (20%) higher.", "In 15 random cases on flat metals, two more layers with a finer k-mesh and more vacuum changed barriers by a mean of 0.01 eV (2% of their mean size) and at most 0.03 eV, and adsorption energies by a mean of 0.04 eV (1% or less of their mean size) and at most 0.14 eV. In 1 case the larger cell gave no barrier. In one more the two cells' lowest sites were unlike structures, 2.8 eV apart.", "In 11 random cases on flat metals, a wider cell changed barriers by a mean of 0.01 eV (3% of their mean size) and at most 0.07 eV, and adsorption energies by a mean of 0.04 eV (1% of their mean size) and at most 0.11 eV. In one more the two cells' lowest sites were unlike structures, 1.1 eV apart."], "meanings": "An adsorption energy is from the clean slab and the free atom, and is negative where the atom binds. A barrier for hopping is the highest saddle on the lowest route that was found from the adatom's lowest site to a copy of it, less that site's energy. A structure counts as rearranged, and not as a site, if an atom of the slab has left its place, or if the adatom lies over 2 Å below where it would touch the slab from above (by covalent radii).", "doubts": ["Some of these results are doubtful; see the notes after them."], "energies_eV": {"barrier for hopping, in the easiest direction": {"PBEsol": 0.325, "r²SCAN+rVV10": 0.314, "RPBE": 0.251}, "adsorption energy": {"PBEsol": -3.554, "r²SCAN+rVV10": -3.552, "RPBE": -2.749}}, "agreement_between_methods": ["The barrier for hopping spans 0.074 eV among these 3 methods, or 25% of their mean size.", "The adsorption energy spans 0.805 eV among these 3 methods, or 25% of their mean size.", "They agree on the sign of each energy that more than one of them gives."], "rates_per_second": {"about": "At 25, 100, 250 and 400 °C, for crossing one copy of that saddle from the site that its barrier counts from, by transition-state theory with no tunnelling or recrossing. Every method takes PBEsol's prefactors, which treat the adatom alone, on a held slab, as a quantum harmonic oscillator. The prefactors haven't been checked against measurements, and an error of 0.1 eV in a barrier changes a rate 49-fold at 25 °C and 5.6-fold at 400 °C.", "hopping, in the easiest direction": {"prefactor": "1.8e12, 1.8e12, 1.8e12, 1.8e12 (from vibrations of 2.4, 2.6 and 5.8 THz at the site, and 3.4 and 5.8 THz across the saddle)", "PBEsol": "5.8e6, 7.4e7, 1.3e9, 6.7e9", "r²SCAN+rVV10": "9.0e6, 1.0e8, 1.7e9, 8.1e9", "RPBE": "1.0e8, 7.4e8, 7.0e9, 2.4e10", "fastest_over_slowest": "18, 10, 5.2, 3.6"}}, "routes_in_PBEsol": {"barrier for hopping, in the easiest direction": "Routes of this height span the whole plane. On the corrected potential one of them has 2 moves, of 3.1 and 3.1 Å, and advances by (2.7, 4.7) Å."}, "sites_and_saddles_in_PBEsol": {"lowest site": {"place": "an fcc hollow (above no atom of the second layer)", "nearest_neighbours_A": "2 Ru at 2.51, 1 Ru at 2.52", "height_over_the_clean_slab's_outermost_atom_A": 1.78, "most_displaced_atom_of_the_slab": "Ru, by 0.05 Å", "adatom's_Bader_charge_e": 0.03, "adatom's_Hirshfeld_moment_muB": 0.0, "change_in_the_work_function_eV": -0.31, "atoms_around_the_adatom_A": "Cu 0.00 0.00 0.00; Ru -1.35 0.83 -1.94; Ru 0.05 -1.58 -1.94; Ru 1.37 0.79 -1.95; Al -2.63 -1.52 -1.77; Al 0.06 3.13 -1.77; Al 2.74 -1.52 -1.77"}, "saddle of the hop": {"energy_over_the_lowest_site_eV": 0.325, "place": "a bridge", "nearest_neighbours_A": "1 Ru at 2.38, 1 Al at 2.39", "height_over_the_clean_slab's_outermost_atom_A": 1.76, "most_displaced_atom_of_the_slab": "Al, by 0.18 Å", "adatom's_Bader_charge_e": -0.21, "adatom's_Hirshfeld_moment_muB": 0.0, "change_in_the_work_function_eV": -0.31, "adatom's_rough_share_of_the_motion_along_the_path": 0.98, "atoms_around_the_adatom_A": "Cu 0.00 0.00 0.00; Ru 1.32 0.07 -1.98; Al -1.54 0.04 -1.83; Ru -0.01 -2.19 -1.90; Ru -0.04 2.30 -1.92; Ru 2.68 -2.32 -1.96; Ru -2.73 -2.35 -1.95; Ru 2.70 2.43 -1.93; Ru -0.04 0.83 -4.04; Ru -2.71 2.45 -1.93"}, "other site 1": {"energy_over_the_lowest_site_eV": 0.03, "place": "an hcp hollow (above an atom of the second layer)", "nearest_neighbours_A": "2 Ru at 2.49, 1 Ru at 2.50", "height_over_the_clean_slab's_outermost_atom_A": 1.74, "most_displaced_atom_of_the_slab": "Ru, by 0.07 Å", "adatom's_Bader_charge_e": 0.04, "adatom's_Hirshfeld_moment_muB": 0.0, "change_in_the_work_function_eV": -0.31, "atoms_around_the_adatom_A": "Cu 0.00 0.00 0.00; Ru 0.07 1.58 -1.92; Ru -1.34 -0.86 -1.92; Ru 1.40 -0.81 -1.91; Al -2.59 1.49 -1.73; Al 2.76 1.49 -1.74; Al 0.08 -3.14 -1.74; Ru 0.04 -0.02 -3.98"}}, "clean_surface": {"work_function_eV": {"PBEsol": 4.94, "r²SCAN+rVV10": 4.95, "RPBE": 4.67}, "top_layer's_d_band_centre_from_the_Fermi_level_eV": {"PBEsol": {"Ru": -1.4}}, "largest_Hirshfeld_moment_of_an_atom_muB": {"PBEsol": 0.0, "r²SCAN+rVV10": 0.41, "RPBE": 0.0}}, "free_atom": {"moment_muB": {"PBEsol": 1.0, "r²SCAN+rVV10": 1.0, "RPBE": 1.0}}, "notes_on_the_results": {"doubts": ["The clean slab is magnetic in r²SCAN+rVV10 (up to 0.41 μB on an atom), but not in PBEsol and RPBE. That magnetism may be an error of the functional, which its values then carry."]}, "run_times": ["r²SCAN+rVV10 relaxation of a bulk metal in the DFT code (2 atoms): 12 s on 8 vCPUs (AMD EPYC).", "r²SCAN+rVV10 relaxation of a clean slab (64 atoms): 1,965 s on 16 vCPUs (AMD EPYC).", "PBEsol relaxation of a bulk metal in the DFT code (2 atoms): 8 s on 8 vCPUs (AMD EPYC).", "PBEsol relaxation of a clean slab, 2 runs (64 atoms): 27 to 189 s each on 16 vCPUs (AMD EPYC).", "search for sites and paths on the learned potential PET-MAD-S v1.6.0 (65 atoms): 529 s on 8 vCPUs (AMD EPYC).", "PBEsol single points that steer the search in the DFT code, 2 runs (65 atoms): 33 to 106 s each on 16 vCPUs (AMD EPYC).", "search for sites and paths on the learned potential PET-OMAD-S v1.0.0, corrected to the DFT points so far, 2 runs (65 atoms): 130 to 290 s each on 8 vCPUs (Intel Xeon).", "PBEsol points that settle a minimum, and its search for lower states, in the DFT code, 2 runs (65 atoms): 317 to 374 s each on 16 vCPUs (Intel Xeon).", "PBEsol points that settle a saddle, and its search for lower states, in the DFT code (65 atoms): 332 s on 16 vCPUs (AMD EPYC).", "PBEsol single point of a clean slab, with the search for lower states, in the DFT code (64 atoms): 198 s on 16 vCPUs (AMD EPYC).", "PBEsol states of a free atom in the DFT code (1 atoms): 11 s on 8 vCPUs (AMD EPYC).", "PBEsol single points for the adatom's vibrations in the DFT code, 2 runs (65 atoms): 114 to 441 s each on 16 vCPUs (AMD EPYC, Intel Xeon).", "r²SCAN+rVV10 single point of a clean slab, with the search for lower states, in the DFT code (64 atoms): 326 s on 16 vCPUs (AMD EPYC).", "r²SCAN+rVV10 states of a free atom in the DFT code (1 atoms): 31 s on 8 vCPUs (AMD EPYC).", "r²SCAN+rVV10 points that settle a minimum, and its search for lower states, in the DFT code, 2 runs (65 atoms): 416 to 429 s each on 16 vCPUs (AMD EPYC).", "r²SCAN+rVV10 points that settle a saddle, and its search for lower states, in the DFT code (65 atoms): 1,263 s on 16 vCPUs (AMD EPYC).", "RPBE relaxation of a bulk metal in the DFT code (2 atoms): 8 s on 8 vCPUs (AMD EPYC).", "RPBE relaxation of a clean slab, 2 runs (64 atoms): 40 to 232 s each on 16 vCPUs (AMD EPYC).", "RPBE single point of a clean slab, with the search for lower states, in the DFT code (64 atoms): 195 s on 16 vCPUs (AMD EPYC).", "RPBE states of a free atom in the DFT code (1 atoms): 11 s on 8 vCPUs (AMD EPYC).", "RPBE points that settle a minimum, and its search for lower states, in the DFT code, 2 runs (65 atoms): 224 to 265 s each on 16 vCPUs (AMD EPYC).", "RPBE points that settle a saddle, and its search for lower states, in the DFT code (65 atoms): 679 s on 16 vCPUs (Intel Xeon)."]}